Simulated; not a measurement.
{"formula": "AuInP2", "space_group": "C2/m", "property": "orbital make-up of the electronic states", "method": {"name": "r²SCAN, with Löwdin's projections of the states", "program": "our DFT code", "known_error": "In our tests on 61 crystals, our DFT code and VASP agreed within 0.05 eV on a centre and 1 point on a share nine times in ten, but another choice of orbitals often changes a share by 10 to 60% of itself, and typically moves a centre by 0.1 eV, or by 0.3 for an early metal's d and 0.7 for a metal's p."}, "notes": ["Our DFT code projects the states on free atoms' orbitals, made orthogonal by Löwdin's method, and our own script averages over energy, so counts and shares are approximate.", "A shell's centre is the mean energy of the middle 80% of its filled states, over all its element's atoms, and its marks are the means around their 10% and 90% points. Its count includes its share of the bonds, so a formally empty shell has one too.", "Energies are from the Fermi level, and states are counted down to −12 eV, or −17 for In 5s, In 5p and P 3p. A shell may have gaps between its marks, so its centre is a mean and needn't be a level. Weight in a distant band can pull a mark far out, and the centre too.", "Densities of states are of both spins, and are converged to about 5%, except beside narrow peaks and in dips. Those at the Fermi level are averaged over about 0.1 eV, so beside a steep edge they take in its tail.", "The rest of the states lies in shells that aren't named, such as most elements' outer s, or in no orbital, as between the atoms. Most metals' empty p shells aren't projected on, so their neighbours' counts and shares take in part of that weight.", "These states are calculated without spin–orbit coupling, which would split Au 5d and In 5p."], "structure": {"cell": {"a": 11.073, "b": 3.288, "c": 4.842, "beta": 111}, "sites": [["Au", "2a", 0, 0, 0], ["In", "2d", 0, 0.5, 0.5], ["P", "4i", 0.2332, 0, 0.1359]], "relaxed_in": "r²SCAN", "starting_structure": "a calculated one from the Alexandria database"}, "values": {"filled_shells": {"Au 5d": {"electrons_per_atom": 9.5, "centre_eV": -5.11, "lower_mark_eV": -6.4, "upper_mark_eV": -3.5}, "In 5s": {"electrons_per_atom": 1.4, "centre_eV": -4.94, "lower_mark_eV": -8.2, "upper_mark_eV": -0.9}, "In 5p": {"electrons_per_atom": 1.8, "centre_eV": -3.94, "lower_mark_eV": -10.0, "upper_mark_eV": -0.6}, "P 3p": {"electrons_per_atom": 3.4, "centre_eV": -4.23, "lower_mark_eV": -9.4, "upper_mark_eV": -1.1}}, "states_at_the_fermi_level_per_eV_per_atom": 0.2, "mean_states_per_eV_per_atom_in_ranges_from_the_fermi_level": {"−1.5 to 0 eV": 0.33, "−0.3 to 0 eV": 0.23, "0 to 0.3 eV": 0.17, "0 to 1.5 eV": 0.22}, "shares_at_the_fermi_level_percent": {"P 3p": 33, "In 5p": 32, "In 5s": 15, "Au 5d": 7, "the rest": 14}, "states_at_the_fermi_level_per_eV_per_atom_of_its_element": {"Au 5d": 0.056, "In 5s": 0.12, "In 5p": 0.25, "P 3p": 0.13}}, "ground_state": {"method": "r²SCAN", "program": "our DFT code", "energy_above_hull_meV_per_atom": 84, "magnetic_order": "none"}, "notes_on_the_results": {"notes": ["Within 1.5 eV of the Fermi level the density of states, per eV and atom and averaged over about 0.1 eV, is highest (0.41) at −0.80 eV. Within 1.5 eV of the Fermi level it is lowest (0.14) at +0.50 eV."]}, "run_times": {"this_property": ["Our DFT code, r²SCAN single point with density of states (4 atoms, 968 k-points, 6,615-point k-mesh for the density of states): 20 s on 16 vCPUs (AMD EPYC)."]}}